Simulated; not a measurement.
{"material": "W₂B on GaN(10-10)", "family": "contacts to nitride semiconductors", "design": {"semiconductor": "GaN", "face": "(10-10)", "contact": "W2B"}, "name": "W₂B on GaN(10-10)", "semiconductor": "GaN", "semiconductor_face": "(10-10)", "contact": "W2B", "contact_structure": "relaxed from COD 1511333", "contact_space_group": "I4/mcm", "spin": "none, so any magnetic order is left out", "terminating_element": null, "segregated_element": null, "method": "Periodic cells of alternating semiconductor and contact, each with two interfaces and its own orientation of the contact, which takes the strain. The learned potential PET-MAD chose each cell's endings and arrangement. Our DFT code then relaxed all but the semiconductor's middle in r²SCAN (PAW, 480 eV). A barrier joins r²SCAN's Fermi level to the bulk's HSE06 band edges through the electrostatic potential in that middle, with spin–orbit coupling in the valence edge. It and the interface energy are means of the cell's two interfaces. The interface energy is against the bulk semiconductor and the strained contact, whose strain energy is the learned potential's, at the chemical potentials given, which are in the middle of any range that is left free, and against the pure element for any added atoms. That with no reservoir has each cell at the potentials that favour it least, of those that the two crystals allow. A relaxation has settled once its forces are under 0.12 eV/Å and the next step promises under 0.03 eV, or once they are under 0.35 eV/Å and two steps have gained under 0.03 eV.", "check_against_measurements": {"summary": "This method failed its comparison with measurements on such contacts. Against published electron barriers of 13 contacts on GaN and AlN, it was 1.16 eV off (root mean square), though studies of n-type and p-type layers differ by more than that among themselves. Within one study, the difference between two contacts was 1.00 eV off, which is worse than the 0.42 eV of predicting none. AlGaN₂, BN, most compounds and interface energies are unchecked. That comparison came before the search was made to favour stoichiometric faces, and a rerun of most of its cases was still worse than predicting none. The calculated gaps of GaN and AlN are 3.15 and 5.61 eV, against a measured 3.43 (Liu et al., MRS Proceedings) and 6.02 (Physical Review B 82, 075208, 2010). So these values are this method's, and aren't known to be a real contact's.", "properties": {}}, "notes": ["with one cell, the barrier is that of the arrangement found, and another search could give a different one", "every interface is clean and at 0 K; the search lets the outer 3 to 4 Å of each crystal mix, which for a reactive metal can take up most or all of the contact, as that may be only 11 Å thick", "the search is short and can miss the lowest arrangement, and the barriers have no image lowering or band bending", "the k-mesh is shifted to leave out the zone's centre, so states at a band's very edge aren't sampled; a negative barrier means that the Fermi level lies in the band, and its size is rough", "VASP supplied the band edges' small steps from the k-mesh to the true extrema, and the spin–orbit shift", "in choosing the cells, any more or less N than a stoichiometric face has was priced at whichever end of the semiconductor's range of chemical potentials favours it least"], "electron_barrier_eV": 0.67, "hole_barrier_eV": 2.48, "hse06_band_gap_eV": 3.15, "interface_energy_J_per_m2": 2.47, "interface_energy_with_no_reservoir_J_per_m2": 2.72, "values_are": "means over the cells", "cells_without_a_result": 0, "barrier_standard_error_eV": 0.27, "barrier_standard_error_is": "from the 0.27 eV by which such a contact's cells usually scatter", "chemical_potentials_against_the_elements_eV": {"Ga": -0.65, "N": -0.65, "W": -0.2, "B": -0.4}, "cells": [{"contact_face": "(100)", "contact_strains_percent": [0.5, -6.6], "area_angstrom2": 49.7, "formula": "B20Ga48N48W32", "electron_barrier_eV": 0.67, "hole_barrier_eV": 2.48, "interface_energy_J_per_m2": 2.47, "rough_electron_barriers_at_the_semiconductors_upper_and_lower_faces_from_the_field_in_its_middle_eV": [0.86, 0.48], "k_mesh": [6, 4, 1], "largest_force_eV_per_angstrom": 0.092, "relaxation_settled": true, "thickest_mixed_layer_angstrom": 0.0, "contact_atoms": 52, "contact_atoms_over_3.6_angstrom_from_the_semiconductors": 28, "structure_from_the_learned_potential": {"lattice_angstrom": [[0.0, 5.194, 0.0], [-9.565, 0.0, 0.0], [-1.024, 2.598, 34.678]], "species": ["B", "B", "B", "B", "W", "W", "W", "W", "W", "W", "W", "W", "B", "B", "B", "B", "N", "Ga", "N", "N", "Ga", "Ga", "Ga", "Ga", "N", "N", "Ga", "N", "N", "N", "N", "Ga", "Ga", "Ga", "Ga", "N", "Ga", "Ga", "N", "N", "N", "N", "N", "Ga", "Ga", "Ga", "Ga", "N", "Ga", "N", "Ga", "N", "Ga", "N", "Ga", "N", "Ga", "N", "Ga", "N", "Ga", "N", "Ga", "N", "Ga", "N", "Ga", "N", "Ga", "N", "Ga", "N", "Ga", "N", "Ga", "N", "Ga", "N", "Ga", "N", "Ga", "N", "Ga", "N", "Ga", "N", "Ga", "N", "Ga", "N", "Ga", "N", "Ga", "N", "Ga", "Ga", "Ga", "N", "N", "N", "N", "N", "Ga", "N", "Ga", "Ga", "Ga", "Ga", "Ga", "N", "N", "N", "B", "B", "B", "B", "W", "W", "W", "W", "W", "W", "W", "W", "B", "B", "B", "B", "W", "W", "W", "W", "W", "W", "W", "W", "B", "B", "B", "B", "W", "W", "W", "W", "W", "W", "W", "W"], "cartesian_positions_angstrom": [[-6.357, 2.555, -15.942], [-4.338, 2.564, -15.883], [-9.151, 2.552, -15.819], [-1.553, 2.551, -15.778], [-7.712, 0.878, -15.026], [-2.982, 0.891, -14.986], [-5.379, 4.337, -14.924], [-0.581, 4.341, -14.72], [-7.718, 3.407, -14.178], [-5.38, 1.694, -13.997], [-2.992, 3.388, -14.012], [-0.557, 1.614, -13.811], [-4.071, 5.157, -13.174], [-8.672, 5.193, -13.116], [-2.144, 0.06, -13.019], [-6.51, 0.042, -12.694], [-5.126, 0.36, -12.138], [-4.63, 2.993, -11.967], [-7.764, 0.354, -11.924], [-1.589, 0.786, -11.894], [-7.996, 2.362, -11.914], [-1.867, 2.722, -11.831], [-4.805, 0.062, -10.12], [-1.557, 5.223, -10.121], [-4.79, 3.284, -10.106], [-7.974, 3.115, -10.116], [-7.967, 5.058, -10.072], [-1.586, 3.273, -10.054], [-3.194, 0.665, -9.243], [-9.536, 0.599, -9.196], [-6.388, 0.609, -9.195], [-6.379, 2.557, -9.18], [-9.561, 2.546, -9.167], [-3.194, 2.618, -9.158], [-3.194, 5.2, -7.36], [-6.376, 3.222, -7.367], [-9.562, 5.172, -7.335], [-6.372, 5.177, -7.334], [0.002, 3.218, -7.356], [-3.195, 3.245, -7.348], [-1.598, 0.637, -6.454], [-4.781, 0.639, -6.444], [-7.969, 0.627, -6.439], [-7.969, 2.583, -6.425], [-1.594, 2.594, -6.425], [-4.786, 2.594, -6.421], [-4.781, 0.001, -4.589], [-4.784, 3.24, -4.602], [-1.595, 0.001, -4.593], [-1.595, 3.239, -4.604], [-7.97, -0.003, -4.586], [-7.97, 3.235, -4.605], [-6.377, 2.599, -3.682], [-6.377, 0.642, -3.682], [-3.188, 2.599, -3.682], [-3.188, 0.642, -3.682], [0.0, 2.599, -3.682], [0.0, 0.642, -3.682], [-3.188, 0.002, -1.841], [-3.188, 3.239, -1.841], [0.0, 0.002, -1.841], [0.0, 3.239, -1.841], [-6.377, 0.002, -1.841], [-6.377, 3.239, -1.841], [-4.783, 2.599, -0.92], [-4.783, 0.642, -0.92], [-1.594, 2.599, -0.92], [-1.594, 0.642, -0.92], [-7.971, 2.599, -0.92], [-7.971, 0.642, -0.92], [-1.594, 0.002, 0.92], [-1.594, 3.239, 0.92], [-7.971, 0.002, 0.92], [-7.971, 3.239, 0.92], [-4.783, 0.002, 0.92], [-4.783, 3.239, 0.92], [-3.188, 2.599, 1.841], [-3.188, 0.642, 1.841], [0.0, 2.599, 1.841], [0.0, 0.642, 1.841], [-6.377, 2.599, 1.841], [-6.377, 0.642, 1.841], [0.0, 0.002, 3.682], [0.0, 3.239, 3.682], [-6.377, 0.002, 3.682], [-6.377, 3.239, 3.682], [-3.188, 0.002, 3.682], [-3.188, 3.239, 3.682], [-1.594, 2.618, 4.603], [-1.594, 0.663, 4.583], [-7.971, 2.594, 4.592], [-7.97, 0.636, 4.615], [-4.782, 2.594, 4.592], [-4.784, 0.636, 4.615], [-1.594, 5.233, 6.388], [-7.966, 5.165, 6.432], [-4.787, 5.165, 6.433], [-4.805, 3.218, 6.451], [-7.949, 3.218, 6.451], [-1.594, 3.28, 6.461], [-9.558, 0.712, 7.317], [-3.196, 0.713, 7.317], [-6.376, 2.478, 7.346], [-6.377, 0.536, 7.385], [-3.211, 2.672, 7.384], [-9.542, 2.67, 7.384], [-0.305, 0.178, 9.088], [-2.874, 0.181, 9.088], [-6.379, 4.985, 9.176], [-6.374, 3.012, 9.181], [-3.16, 3.421, 9.185], [-0.025, 3.416, 9.186], [-2.548, 2.68, 10.285], [-0.64, 2.678, 10.284], [-7.235, 2.586, 10.408], [-5.518, 2.585, 10.41], [-8.721, 4.232, 11.102], [-4.028, 4.231, 11.104], [-1.592, 0.836, 11.232], [-6.374, 0.773, 11.463], [-3.991, 1.76, 12.009], [-8.757, 1.757, 12.01], [-1.592, 3.51, 12.23], [-6.375, 3.488, 12.347], [-3.001, 5.161, 13.042], [-0.188, 5.161, 13.042], [-7.803, 5.16, 13.131], [-4.947, 5.161, 13.135], [-3.971, 3.36, 14.081], [-8.778, 3.359, 14.077], [-6.373, 1.616, 14.092], [-1.593, 1.644, 14.034], [-6.372, 4.279, 14.997], [-1.594, 4.297, 14.952], [-3.96, 0.819, 15.021], [-8.789, 0.822, 15.012], [-0.448, 2.547, 15.956], [-5.123, 2.55, 15.961], [-2.756, 2.55, 15.968], [-7.608, 2.548, 15.954], [-1.6, 0.804, 16.924], [-6.365, 0.841, 16.88], [-3.96, 4.29, 16.963], [-8.788, 4.281, 16.941], [-3.969, 1.642, 17.878], [-8.786, 1.634, 17.841], [-1.593, 3.351, 17.881], [-6.368, 3.376, 17.774]]}, "structure_relaxed_in_r2scan": {"lattice_angstrom": [[0.0, 5.194, 0.0], [-9.565, 0.0, 0.0], [-1.071, 2.553, 34.669]], "species": ["B", "B", "B", "B", "W", "W", "W", "W", "W", "W", "W", "W", "B", "B", "B", "B", "N", "Ga", "N", "N", "Ga", "Ga", "Ga", "Ga", "N", "N", "Ga", "N", "N", "N", "N", "Ga", "Ga", "Ga", "Ga", "N", "Ga", "Ga", "N", "N", "N", "N", "N", "Ga", "Ga", "Ga", "Ga", "N", "Ga", "N", "Ga", "N", "Ga", "N", "Ga", "N", "Ga", "N", "Ga", "N", "Ga", "N", "Ga", "N", "Ga", "N", "Ga", "N", "Ga", "N", "Ga", "N", "Ga", "N", "Ga", "N", "Ga", "N", "Ga", "N", "Ga", "N", "Ga", "N", "Ga", "N", "Ga", "N", "Ga", "N", "Ga", "N", "Ga", "N", "Ga", "Ga", "Ga", "N", "N", "N", "N", "N", "Ga", "N", "Ga", "Ga", "Ga", "Ga", "Ga", "N", "N", "N", "B", "B", "B", "B", "W", "W", "W", "W", "W", "W", "W", "W", "B", "B", "B", "B", "W", "W", "W", "W", "W", "W", "W", "W", "B", "B", "B", "B", "W", "W", "W", "W", "W", "W", "W", "W"], "cartesian_positions_angstrom": [[-6.341, 2.598, -15.922], [-4.256, 2.61, -15.885], [-9.078, 2.596, -15.798], [-1.518, 2.607, -15.749], [-7.658, 0.941, -14.991], [-2.919, 0.944, -14.994], [-5.331, 4.376, -14.911], [-0.514, 4.394, -14.686], [-7.668, 3.475, -14.124], [-5.321, 1.757, -14.015], [-2.942, 3.458, -14.03], [-0.497, 1.667, -13.832], [-4.037, 5.226, -13.181], [-8.666, 5.279, -13.113], [-2.133, 0.135, -13.021], [-6.455, 0.056, -12.744], [-5.094, 0.393, -12.141], [-4.709, 3.056, -11.988], [-7.715, 0.329, -11.942], [-1.626, 0.81, -11.857], [-8.003, 2.361, -11.915], [-1.883, 2.733, -11.843], [-4.801, 0.092, -10.136], [-1.56, 5.235, -10.117], [-4.789, 3.319, -10.088], [-7.979, 3.133, -10.088], [-7.954, 5.07, -10.092], [-1.592, 3.294, -10.037], [-3.197, 0.687, -9.221], [-9.529, 0.613, -9.195], [-6.382, 0.633, -9.191], [-6.378, 2.582, -9.187], [-9.568, 2.562, -9.174], [-3.199, 2.641, -9.169], [-3.195, 5.211, -7.368], [-6.374, 3.235, -7.352], [-9.559, 5.181, -7.351], [-6.369, 5.19, -7.348], [0.001, 3.228, -7.343], [-3.196, 3.256, -7.337], [-1.595, 0.645, -6.451], [-4.78, 0.649, -6.436], [-7.966, 0.635, -6.436], [-7.968, 2.59, -6.433], [-1.596, 2.602, -6.432], [-4.786, 2.604, -6.425], [-4.782, 0.003, -4.596], [-4.784, 3.243, -4.593], [-1.596, 0.003, -4.602], [-1.595, 3.241, -4.597], [-7.97, -0.001, -4.595], [-7.97, 3.237, -4.598], [-6.377, 2.599, -3.682], [-6.377, 0.642, -3.682], [-3.188, 2.599, -3.682], [-3.188, 0.642, -3.682], [0.0, 2.599, -3.682], [0.0, 0.642, -3.682], [-3.188, 0.002, -1.841], [-3.188, 3.239, -1.841], [0.0, 0.002, -1.841], [0.0, 3.239, -1.841], [-6.377, 0.002, -1.841], [-6.377, 3.239, -1.841], [-4.783, 2.599, -0.92], [-4.783, 0.642, -0.92], [-1.594, 2.599, -0.92], [-1.594, 0.642, -0.92], [-7.971, 2.599, -0.92], [-7.971, 0.642, -0.92], [-1.594, 0.002, 0.92], [-1.594, 3.239, 0.92], [-7.971, 0.002, 0.92], [-7.971, 3.239, 0.92], [-4.783, 0.002, 0.92], [-4.783, 3.239, 0.92], [-3.188, 2.599, 1.841], [-3.188, 0.642, 1.841], [0.0, 2.599, 1.841], [0.0, 0.642, 1.841], [-6.377, 2.599, 1.841], [-6.377, 0.642, 1.841], [0.0, 0.002, 3.682], [0.0, 3.239, 3.682], [-6.377, 0.002, 3.682], [-6.377, 3.239, 3.682], [-3.188, 0.002, 3.682], [-3.188, 3.239, 3.682], [-1.594, 2.615, 4.613], [-1.594, 0.66, 4.575], [-7.972, 2.594, 4.604], [-7.972, 0.638, 4.597], [-4.782, 2.594, 4.603], [-4.782, 0.638, 4.596], [-1.594, 5.232, 6.399], [-7.971, 5.173, 6.432], [-4.783, 5.172, 6.431], [-4.803, 3.225, 6.444], [-7.951, 3.225, 6.445], [-1.594, 3.28, 6.449], [-9.56, 0.713, 7.305], [-3.194, 0.712, 7.304], [-6.376, 2.488, 7.36], [-6.377, 0.553, 7.346], [-3.212, 2.664, 7.388], [-9.542, 2.666, 7.391], [-0.29, 0.168, 9.109], [-2.904, 0.166, 9.108], [-6.374, 5.007, 9.162], [-6.375, 3.029, 9.185], [-3.148, 3.414, 9.163], [-0.038, 3.416, 9.168], [-2.527, 2.734, 10.283], [-0.665, 2.739, 10.287], [-7.242, 2.646, 10.414], [-5.508, 2.644, 10.414], [-8.709, 4.262, 11.163], [-4.045, 4.263, 11.163], [-1.594, 0.868, 11.239], [-6.377, 0.819, 11.423], [-3.989, 1.764, 11.996], [-8.759, 1.762, 11.997], [-1.596, 3.523, 12.22], [-6.374, 3.526, 12.324], [-2.992, 5.17, 13.033], [-0.194, 5.169, 13.035], [-7.791, 5.17, 13.13], [-4.962, 5.169, 13.133], [-3.97, 3.357, 14.097], [-8.78, 3.358, 14.096], [-6.376, 1.606, 14.078], [-1.593, 1.624, 14.033], [-6.377, 4.245, 14.964], [-1.593, 4.28, 14.922], [-3.954, 0.819, 15.019], [-8.796, 0.823, 15.021], [-0.475, 2.536, 15.958], [-5.141, 2.534, 15.955], [-2.727, 2.54, 15.96], [-7.595, 2.528, 15.958], [-1.603, 0.792, 16.934], [-6.366, 0.825, 16.881], [-3.958, 4.26, 16.978], [-8.79, 4.246, 16.968], [-3.972, 1.628, 17.863], [-8.79, 1.618, 17.856], [-1.596, 3.346, 17.872], [-6.366, 3.369, 17.778]]}}], "notes_on_the_results": {"notes": ["the search could add or remove atoms at the chemical potentials given, as if from a reservoir, and the interface energy includes what that gained; had the two crystals been their only source, with pure elements left over, the same cells would give 2.72 J/m², or less if those elements reacted in turn"]}, "run_times": ["structure search with the learned potential PET-MAD (148 atoms): 624 s on 16 vCPUs (Intel Xeon).", "r²SCAN relaxation in our DFT code (148 atoms): 382 s on 16 vCPUs (AMD EPYC).", "r²SCAN single point in our DFT code (148 atoms): 955 s on 16 vCPUs (AMD EPYC)."]}